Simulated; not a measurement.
{"formula": "C13H18N2O", "space_group": "P2_1", "property": "band gap under pressure", "method": {"name": "r²SCAN+rVV10, from cells of slightly less and more volume with the shape and atoms relaxed, at 0 K", "program": "dft", "known_error": "In our tests of r²SCAN on nine mostly stiff crystals without moments, the gap's dE/d ln V was on average 1.0 eV from the measured one and its dE/dP 7 meV per GPa, though a soft crystal's error per GPa can be many times that."}, "notes": ["Its molecules, chains or layers are only weakly bound to one another, so the modulus, and any slope per GPa, is rough.", "The remaining notes are on the crystal's structure and ground state.", "In a crystal of molecules, the gap in r²SCAN+rVV10 was typically 35 to 45% narrower than by G₀W₀ in our tests."], "values": {"gap_slope_with_pressure_meV_per_GPa": -105, "gap_slope_with_log_volume_eV": 1.15, "least_direct_gap_slope_with_log_volume_eV": 1.15, "hydrostatic_bulk_modulus_GPa": 10.9}, "structure": {"cell": {"a": 6.697, "b": 7.849, "c": 11.344, "beta": 103.83}, "sites": [["C", "2a", 0.0223, 0.0052, 0.1944], ["C", "2a", 0.0539, 0.7152, 0.6591], ["C", "2a", 0.1291, 0.5, 0.0313], ["C", "2a", 0.132, 0.4399, 0.916], ["C", "2a", 0.154, 0.2645, 0.4237], ["C", "2a", 0.2006, 0.8729, 0.2288], ["C", "2a", 0.214, 0.1676, 0.5449], ["C", "2a", 0.2672, 0.437, 0.1338], ["C", "2a", 0.2745, 0.314, 0.9056], ["C", "2a", 0.3578, 0.9344, 0.3384], ["C", "2a", 0.3731, 0.0279, 0.5458], ["C", "2a", 0.4089, 0.3122, 0.1226], ["C", "2a", 0.4119, 0.2505, 0.008], ["H", "2a", 0.0183, 0.5972, 0.0402], ["H", "2a", 0.0891, 0.1232, 0.1691], ["H", "2a", 0.0897, 0.8066, 0.7353], ["H", "2a", 0.0762, 0.1106, 0.5651], ["H", "2a", 0.1471, 0.4008, 0.443], ["H", "2a", 0.1337, 0.7518, 0.2478], ["H", "2a", 0.2211, 0.5067, 0.7232], ["H", "2a", 0.1732, 0.7292, 0.6087], ["H", "2a", 0.1448, 0.8905, 0.4276], ["H", "2a", 0.276, 0.2511, 0.375], ["H", "2a", 0.2727, 0.8561, 0.1529], ["H", "2a", 0.2634, 0.4849, 0.2229], ["H", "2a", 0.2764, 0.257, 0.618], ["H", "2a", 0.2783, 0.2641, 0.8169], ["H", "2a", 0.4031, 0.9562, 0.6308], ["H", "2a", 0.5177, 0.0827, 0.5354], ["H", "2a", 0.5126, 0.2592, 0.2024], ["H", "2a", 0.5202, 0.1518, 0.9985], ["O", "2a", 0.4806, 0.5049, 0.6682], ["N", "2a", 0.0701, 0.5392, 0.7031], ["N", "2a", 0.2988, 0.9134, 0.4438]], "relaxed_in": "r²SCAN+rVV10", "starting_structure": "a measured one from the Crystallography Open Database"}, "ground_state": {"method": "r²SCAN+rVV10", "program": "dft", "energy_above_hull_meV_per_atom": 133, "band_gap_eV": 3.84, "magnetic_order": "none"}, "notes_on_the_results": {"notes": ["With 2% less and more volume (steps of 0.02 in ln V), and the shape and atoms relaxed, the pressure changes by +0.24 and −0.20 GPa, which is a bulk modulus of 10.9 GPa. Each 1% of volume changes a by 0.26%, b by 0.50% and c by 0.26%, and the angles too.", "The r²SCAN+rVV10 gap changes by −23 meV when squeezed and by +23 meV when stretched, so dE/d ln V is 1.15 eV and dE/dP is −105.4 meV per GPa.", "The gap stays direct, so the least direct gap has nearly the same slope.", "The remaining notes are on the crystal's structure and ground state.", "Its volume ends 8% smaller than in the measured structure from which it began. The calculation leaves out thermal and zero-point expansion."]}, "run_times": {"this_property": ["r²SCAN+rVV10 relaxation in a fixed cell, 9 runs (68 atoms, 72 k-points): from 59 s (1 step) to 2.8 min (9 steps) on 16 vCPUs (Intel Xeon), summing to 18 min.", "r²SCAN+rVV10 single point with band energies, 3 runs (68 atoms): from 27 s (24 k-points, bands at 32 k-points) to 42 s (24 k-points, bands at 47 k-points) on 16 vCPUs (Intel Xeon), summing to 99 s.", "Together these used 5.2 vCPU-hours."]}}